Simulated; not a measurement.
{"formula": "HgGa2Se4", "space_group": "I-4", "property": "infrared spectrum", "method": {"name": "r²SCAN+rVV10, from the harmonic vibrations at Γ and the Born charges, with the response to a field in r²SCAN", "program": "dft", "known_error": "In our tests of r²SCAN on 200 measured infrared and Raman lines of 41 crystals, half of the frequencies were within 1.6% and nine in ten within 7%, soft ones worst, but no intensity was compared with a measurement."}, "notes": ["By symmetry, the optical modes are 3A, seen in Raman spectra alone; and 5B + 5E, seen in both Raman and infrared spectra.", "Only a few kinds of bond are examined in naming a mode's motion, so it may also stretch others.", "The lines are at their harmonic, transverse frequencies. Stability away from Γ wasn't calculated. Intensities are areas, averaged over directions and for a mole of the formula as it's written. A relative one has the largest as 100, and is null where symmetry forbids the line. Brackets give the direction of the field that is absorbed. Only the main shares of the kinetic energy are given.", "The values leave out spin–orbit coupling.", "The remaining notes are on the crystal's structure and ground state.", "The gap in r²SCAN+rVV10 is typically 20 to 30% too narrow, by our tests.", "With spin–orbit coupling a gap in r²SCAN+rVV10 is usually too narrow, so it needn't be nearer the real one than the gap without."], "values": {"infrared_active_lines": 10, "strongest_line_cm-1": 234, "its_intensity_km_per_mol": 511, "total_intensity_km_per_mol": 1380, "highest_polar_longitudinal_frequency_cm-1": 274, "lines": [{"frequency_cm-1": 49, "symmetry": "E (⊥ c)", "relative_intensity": 7, "raman_active": true, "kinetic_energy": "Hg 49%, Se 38%"}, {"frequency_cm-1": 52, "symmetry": "B (∥ c)", "relative_intensity": 1, "raman_active": true, "kinetic_energy": "Hg 56%, Se 23%, Ga 21%"}, {"frequency_cm-1": 100, "symmetry": "E (⊥ c)", "relative_intensity": 0, "raman_active": true, "kinetic_energy": "Se 52%, Ga 45%"}, {"frequency_cm-1": 119, "symmetry": "B (∥ c)", "relative_intensity": 8, "raman_active": true, "kinetic_energy": "Se 62%, Ga 38%"}, {"frequency_cm-1": 140, "symmetry": "A", "relative_intensity": null, "raman_active": true, "kinetic_energy": "Se 100%"}, {"frequency_cm-1": 156, "symmetry": "E (⊥ c)", "relative_intensity": 33, "raman_active": true, "kinetic_energy": "Se 77%, Hg 18%"}, {"frequency_cm-1": 174, "symmetry": "B (∥ c)", "relative_intensity": 26, "raman_active": true, "kinetic_energy": "Se 72%"}, {"frequency_cm-1": 181, "symmetry": "A", "relative_intensity": null, "raman_active": true, "kinetic_energy": "Se 100%"}, {"frequency_cm-1": 203, "symmetry": "A", "relative_intensity": null, "raman_active": true, "kinetic_energy": "Se 100%", "motion": "stretches Ga–Se"}, {"frequency_cm-1": 213, "symmetry": "B (∥ c)", "relative_intensity": 34, "raman_active": true, "kinetic_energy": "Se 50%, Ga 49%", "motion": "stretches Ga–Se"}, {"frequency_cm-1": 234, "symmetry": "E (⊥ c)", "relative_intensity": 100, "raman_active": true, "kinetic_energy": "Ga 55%, Se 45%", "motion": "stretches Ga–Se"}, {"frequency_cm-1": 248, "symmetry": "E (⊥ c)", "relative_intensity": 39, "raman_active": true, "kinetic_energy": "Ga 60%, Se 40%", "motion": "stretches Ga–Se"}, {"frequency_cm-1": 261, "symmetry": "B (∥ c)", "relative_intensity": 22, "raman_active": true, "kinetic_energy": "Ga 56%, Se 44%", "motion": "stretches Ga–Se"}]}, "structure": {"cell": {"a": 5.756, "c": 10.782}, "sites": [["Hg", "2a", 0, 0, 0], ["Ga", "2b", 0, 0, 0.5], ["Ga", "2c", 0, 0.5, 0.25], ["Se", "8g", 0.2227, 0.24, 0.64]], "relaxed_in": "r²SCAN+rVV10", "starting_structure": "a calculated one from the Materials Project"}, "ground_state": {"method": "r²SCAN+rVV10", "program": "dft", "energy_above_hull_meV_per_atom": 0, "magnetic_order": "none"}, "notes_on_the_results": {"notes": ["The Born charges, as means over directions and each element's atoms, are 2.65 for Hg, 2.68 for Ga and −2.00 for Se. A line's dipole needn't follow from the mean Born charges, since their principal values run from −2.61 to −1.06 for Se."]}, "run_times": {"this_property": ["r²SCAN+rVV10 finite-difference Γ-point phonons with their ground state (7 atoms, 128 k-points): 3.0 min on 4 vCPUs (Intel Xeon 6975P-C).", "r²SCAN DFPT permittivity and Born charges with their ground state (7 atoms, 128 k-points, further k-points of its own for the field's response): 26 s on 16 vCPUs (AMD EPYC).", "Together these used 19 vCPU-minutes."]}}